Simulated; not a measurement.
{"formula": "Zn2Ti3O8", "space_group": "C2/m", "property": "orbital make-up of the electronic states", "method": {"name": "r²SCAN, with Löwdin's projections of the states", "program": "our DFT code", "known_error": "In our tests on 61 crystals, our DFT code and VASP agreed within 0.05 eV on a centre and 1 point on a share nine times in ten, but another choice of orbitals often changes a share by 10 to 60% of itself, and typically moves a centre by 0.1 eV, or by 0.3 for an early metal's d and 0.7 for a metal's p."}, "notes": ["Our DFT code projects the states on free atoms' orbitals, made orthogonal by Löwdin's method, and our own script averages over energy, so counts and shares are approximate.", "A shell's centre is the mean energy of the middle 80% of its filled states, over all its element's atoms, and its marks are the means around their 10% and 90% points. Its count includes its share of the bonds, so a formally empty shell has one too.", "What a shell has below the lowest energy that is counted, as in the 2s bands of N, O and F, is left out, so its count can be short.", "In our tests against measurement (in arXiv:1505.05245 and arXiv:2007.11150), r²SCAN put the d states of Zn and Cd 1.6 to 3.2 eV too high.", "Energies are from the valence-band top, and states are counted down to −12 eV, or −17 for Zn 3d. A shell may have gaps between its marks, so its centre is a mean and needn't be a level. Weight in a distant band can pull a mark far out, and the centre too.", "The shares of the highest filled and the lowest empty state are means over any states that are degenerate with them. Those within 0.3 eV can differ, since a flatter band nearby can outweigh that state.", "The rest of the states lies in shells that aren't named, such as most elements' outer s, or in no orbital, as between the atoms. Most metals' empty p shells aren't projected on, so their neighbours' counts and shares take in part of that weight.", "The remaining notes are on the crystal's structure and ground state.", "The gap in r²SCAN is typically 20 to 30% too narrow, by our tests."], "structure": {"cell": {"a": 10.193, "b": 5.997, "c": 5.074, "beta": 111.5}, "sites": [["Zn", "4i", 0.3157, 0, 0.846], ["Ti", "2a", 0, 0, 0], ["Ti", "4h", 0, 0.2661, 0.5], ["O", "4i", 0.1112, 0, 0.7495], ["O", "4i", 0.3898, 0, 0.2744], ["O", "8j", 0.1062, 0.2319, 0.2573]], "relaxed_in": "r²SCAN", "starting_structure": "a calculated one from the Alexandria database"}, "values": {"filled_shells": {"Zn 3d": {"electrons_per_atom": 9.9, "centre_eV": -4.41, "lower_mark_eV": -5.3, "upper_mark_eV": -2.1}, "Ti 3d": {"electrons_per_atom": 1.9, "centre_eV": -3.29, "lower_mark_eV": -5.2, "upper_mark_eV": -1.4}, "O 2p": {"electrons_per_atom": 5.0, "centre_eV": -2.58, "lower_mark_eV": -5.1, "upper_mark_eV": -0.6}}, "shares_within_0.3_eV_of_the_valence_band_top_percent": {"O 2p": 91, "Zn 3d": 4, "Ti 3d": 3, "the rest": 1}, "shares_within_0.3_eV_of_the_conduction_band_bottom_percent": {"Ti 3d": 82, "O 2p": 13, "the rest": 5}, "shares_of_the_highest_filled_state_percent": {"O 2p": 94, "Zn 3d": 4, "Ti 3d": 1, "the rest": 1}, "shares_of_the_lowest_empty_state_percent": {"Ti 3d": 84, "O 2p": 10, "the rest": 6}}, "ground_state": {"method": "r²SCAN", "program": "our DFT code", "energy_above_hull_meV_per_atom": 47, "magnetic_order": "none"}, "notes_on_the_results": {"notes": ["The remaining notes are on the crystal's structure and ground state.", "The crystal lies 47 meV per atom above another structure of this formula, one from the Materials Project in space group P4_332."]}, "run_times": {"this_property": ["Our DFT code, r²SCAN single point with density of states (13 atoms, 150 k-points, 1,452-point k-mesh for the density of states): 17 s on 16 vCPUs (AMD EPYC)."]}}